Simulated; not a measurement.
{"formula": "Sr5Ca3Mn5Ti3O24", "space_group": "P1", "property": "effective masses", "method": {"name": "r²SCAN+U without spin–orbit coupling or phonons, as the bare bands' conductivity masses, averaged over each edge's carriers at 300 K", "program": "The DFT code and BoltzTraP2 26.3.1", "known_error": "We have no test on magnets, whose masses depend strongly on the functional and the U."}, "notes": ["A carrier's mass is the harmonic mean over directions.", "The distance to the next band is the least at one k-point, among the states within 0.1 eV of the edge.", "A density-of-states mass is that of one band with both spins which would hold as many carriers.", "The moments are held in their order, which a real crystal may have lost at 300 K. Another order, even of nearly the same energy, can halve or double a heavy mass.", "Values are capped at 50 mₑ. A heavier mass is only rough, and the interpolation's noise can make it far too light.", "These masses can depend strongly on the U, and with the same U two codes differed by a quarter in one of our tests. Real carriers in such a crystal may hop as small polarons, which are left out.", "Coordinates of k are in the reciprocal axes of the conventional cell.", "The remaining notes are on the crystal's structure and ground state.", "In our tests on oxides, the gap in r²SCAN with a U missed measured ones by 0.5 eV on average, and was about as often too wide as too narrow.", "r²SCAN+U can choose the wrong magnetic order, or give one to a crystal that really has none."], "caution": "Some of these results are doubtful; see the notes after them.", "values": {"electron_mass_mₑ": 0.48, "electron_masses_by_direction_mₑ": {"along a": "over 50", "across that direction": 0.32}, "electron_density_of_states_mass_mₑ": 1.3, "effective_density_of_conduction_states_at_300_K_per_cm3": 3.9e+19, "conduction_bottom_at": "zone-boundary point k = (0.5, 0, 0)", "distance_to_the_next_conduction_band_of_its_spin_eV": 0.18, "distance_to_the_conduction_bottom_of_the_other_spin_eV": 0.0, "hole_mass_mₑ": 2.5, "hole_masses_by_direction_mₑ": {"along a": 1.5, "at 16° from the normal to the ac plane": 3.5, "at 16° from c": 3.8}, "hole_density_of_states_mass_mₑ": 4.2, "effective_density_of_valence_states_at_300_K_per_cm3": 2.2e+20, "valence_top_at": "Γ", "distance_to_the_next_valence_band_of_its_spin_eV": 0.0, "distance_to_the_valence_top_of_the_other_spin_eV": 0.02}, "structure": {"cell": {"a": 7.64, "b": 7.618, "c": 7.624, "alpha": 89.99, "beta": 90.2, "gamma": 90.01}, "sites": [["Sr", "1a", 0, 0, 0], ["Sr", "1a", -0.004, 1.0007, 0.5004], ["Sr", "1a", 0.4972, 0.4964, 0.0099], ["Sr", "1a", 0.4893, -0.0006, 0.5005], ["Sr", "1a", 0.4872, -0.0002, 0.0029], ["Ca", "1a", 0.0123, 0.4976, 0.5101], ["Ca", "1a", 0.0128, 0.4966, 1.0187], ["Ca", "1a", 0.4984, 0.4953, 0.5092], ["Mn", "1a", 0.2476, 0.2514, 0.2565], ["Mn", "1a", 0.2478, 0.7449, 0.2565], ["Mn", "1a", 0.2471, 0.745, 0.7543], ["Mn", "1a", 0.247, 0.2517, 0.7543], ["Mn", "1a", 0.7483, 0.2508, 0.2563], ["Ti", "1a", 0.7502, 0.2517, 0.7533], ["Ti", "1a", 0.7482, 0.7446, 0.2571], ["Ti", "1a", 0.7502, 0.7452, 0.7539], ["O", "1a", 0.0024, 0.2376, 0.7387], ["O", "1a", 0.0035, 0.7228, 0.2767], ["O", "1a", 0.0029, 0.7599, 0.7329], ["O", "1a", 0.2201, 0.4983, 0.7754], ["O", "1a", 0.2258, 0.759, 0.0057], ["O", "1a", 0.2291, -0.0007, 0.2712], ["O", "1a", 0.2639, 0.2767, 0.5051], ["O", "1a", 0.231, 0.2377, 0.006], ["O", "1a", 0.2612, -0.0011, 0.7395], ["O", "1a", 0.2708, 0.72, 0.5053], ["O", "1a", 0.2653, 0.4981, 0.2375], ["O", "1a", 0.4924, 0.2677, 0.7636], ["O", "1a", 0.4927, 0.7297, 0.7692], ["O", "1a", 0.4931, 0.7634, 0.2375], ["O", "1a", 0.4962, 0.2314, 0.2409], ["O", "1a", 0.7242, 0.4942, 0.292], ["O", "1a", 0.7322, 0.7785, 0.5032], ["O", "1a", 0.7358, -0.001, 0.7829], ["O", "1a", 0.7664, 0.2857, 0.0081], ["O", "1a", 0.7355, 0.2178, 0.4996], ["O", "1a", 0.7712, 0.7112, 0.0046], ["O", "1a", 0.7655, 0.0029, 0.2257], ["O", "1a", 0.7599, 0.4981, 0.711], ["O", "1a", 0.999, 0.2788, 0.2735]], "relaxed_in": "r²SCAN+U (U = 1.7 eV on Mn and 1.4 eV on Ti)", "starting_structure": "a calculated one from the Alexandria database"}, "ground_state": {"method": "r²SCAN+U", "program": "dft", "energy_above_hull_meV_per_atom": 31, "magnetic_order": "ferrimagnetic", "kind_of_order_is_decided_in_this_method": false}, "notes_on_the_results": {"notes": ["The conduction band comes within 0.02 eV of its bottom at Γ too.", "Electrons, whose edge lies at the zone-boundary point k = (0.5, 0, 0): 910 mₑ along a and 0.32 across that direction, with a harmonic mean of 0.48. Their band comes within 0.02 eV of that edge at Γ, where the gap counts as direct. Their density-of-states mass, that of one band with both spins which would hold as many carriers as all their valleys do, is 1.34 mₑ. At the edge's own wavevector, the next band of its spin lies 0.59 eV higher. Among the states within 0.1 eV of the edge, that vertical distance falls to about 0.18 eV. The other spin's edge lies at about the same level.", "The gap of these bands, 1.03 eV, is well under HSE06's, 2.07, but HSE06 can overstate the gaps of such compounds, so either may be the nearer.", "The remaining notes are on the crystal's structure and ground state.", "The crystal's relaxation moved far from the starting structure.", "The magnetic order is undecided, since the lowest states are too close to rank with confidence."]}, "run_times": {"this_property": ["r²SCAN+U single point with band energies, 7 runs (40 atoms, 96 k-points, spin-polarised): from 1.9 min (bands at 68 k-points) to 6.5 min (bands at 288 k-points) on 16 vCPUs, summing to 34 min.", "BoltzTraP2, band interpolation and Boltzmann transport (40 atoms, 24 bands, 592 irreducible k-points): 8 s on 4 vCPUs (AMD EPYC).", "Together these used 9.1 vCPU-hours."]}}